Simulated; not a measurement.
{"material": "amorphous Hf₀.₆P₀.₄O₂.₂ on Si", "family": "amorphous insulators on silicon, germanium and other cubic channels", "design": {"channel": "Si", "host": "Hf", "guest": "P", "share": 0.4, "nitrogen": 0}, "what": "one periodic stack of amorphous Hf₀.₆P₀.₄O₂.₂ and Si(001), with two interfaces", "formula": "Hf21O93P14Si88", "method": "A stack is periodic, with two abrupt interfaces on Si(001), and has no native oxide, interlayer, hydrogen or fixed charge. The insulator has just enough extra anions to take the electrons of the faces' cut bonds. The insulator was melted and quenched between the faces by the learned potential PET-MAD, with every mass set to 25 u, under restraints that keep the channel whole, its back bonds free of anions, the anions apart and the film unpolarised. Then r²SCAN relaxed it for up to about eight steps at one k-point, with the channel's inner planes held, and lined up the two sides by the potentials at their atoms. The insulator's edges are medians over 6 cells of the glass alone, which PET-MAD quenched and r²SCAN relaxed. They are from PBE0 with 1/ε∞ of exact exchange, in one snapshot of PET-MAD's zero-point and 300 K vibrations. The channel's edges are HSE06's at r²SCAN's lattice, with the valence edge raised as spin–orbit coupling raises r²SCAN's. The code is our DFT code, but for the channel's lattice and spin–orbit shift and the glass's ε∞, which are VASP's.", "check_against_measurements": {"summary": "This method failed its check, against internal photoemission from one group on 12 channels and photoemission from seven groups on silicon. Between channels, a change in the insulator's conduction edge over the channel's valence edge was 0.68 eV off (root mean square), where 0.5 was allowed and predicting no change gives 0.70. A change of insulator was 0.69 eV off for electrons, against 0.64, and 0.87 for holes, against 0.92. Without silica, both were about twice as far off as predicting no change. Against internal photoemission, the conduction edges of insulators other than silica lay 0.5 eV too low on silicon, on average, and 0.5 eV too high on germanium. Barriers for holes were 0.7 eV too high on average, and Al₂O₃'s and HfO₂'s on silicon 0.9 to 2.3 eV too high. Nine of the alloy channels weren't compared, SiGe among them. The channel's gap, which the barrier for electrons subtracts, is unchecked, as are the density, the permittivity and the bonds.", "properties": {}}, "caveats": ["The potential feels no long-range field, and it sets where the ions near the interface end up, and so the interface's dipole. Melting eight pairs again in r²SCAN moved their mean barriers by up to 0.7 eV, and the standard errors leave that out.", "A stack has a gap if r²SCAN gives it over 0.3 eV at its one k-point. The others are averaged in, and the mean is unsound if they are the majority.", "By our own rule, a cell is partly crystallised if its cations' strongest Bragg peak is over half a perfect crystal's. Glassy ones have 0.15 to 0.4 of it, and some lie between.", "The hybrid's gaps of these glasses can miss those of real films by about 2 eV either way. Silica's is 9.9 eV against a measured 8.9 (Afanas'ev and Stesmans, 2000)."], "against_photoemission": "This very pair wasn't compared. In the check's HfO₂ on Si, the insulator's conduction edge over the channel's valence edge is 0.65 eV below the median of 3 series of measurements (whose values span 0.1 eV), and the barrier for holes is 1.12 eV above the median of 6 series of measurements (whose values span 0.6 eV). In the check's Hf₀.₇Si₀.₃O₂ on Si, the insulator's conduction edge over the channel's valence edge is 0.37 eV below the median of 2 series of measurements (whose values span 0.5 eV), and the barrier for holes is 1.20 eV above the median of 2 series of measurements (whose values span 0.6 eV). In the check's Hf₀.₉Si₀.₁O₂ on Si, the insulator's conduction edge over the channel's valence edge is 0.25 eV below one group's measured value, and the barrier for holes is 0.63 eV above one group's measured value. This design may miss by another amount.", "this_stack": {"electron_barrier_ev": 1.699, "hole_barrier_ev": 4.75, "r2scan_gap_at_one_k_point_ev": 1.202}, "mean_of_all_stacks": {"electron_barrier_ev": 2.097, "hole_barrier_ev": 4.358, "percent_with_a_gap": 60.0}, "partly_crystallised": false, "strongest_bragg_peak_of_the_cations": 0.246, "mean_atom_of_the_channel_faces": {"bonds_to_insulator_anions": 2.0, "bonds_to_insulator_cations": 0.0, "bonds_along_the_face": 0.0, "share_with_under_four_bonds": 0.0}, "largest_force_left_ev_angstrom": 0.087, "quench_ps": 14.1, "structure_from_learned_potential": {"lattice_angstrom": [[10.88, 0.0, 0.0], [0.0, 10.88, 0.0], [0.0, 0.0, 31.45]], "sites_fractional": [["Si", 0.015, 0.0186, 0.4335], ["Si", 0.2159, 0.2305, 0.4345], ["Si", 0.9634, 0.4748, 0.4332], ["Si", 0.268, 0.7708, 0.4282], ["Si", 0.4717, 0.9749, 0.4469], ["Si", 0.7646, 0.2562, 0.4291], ["Si", 0.5176, 0.5177, 0.4313], ["Si", 0.7328, 0.7177, 0.4362], ["Si", 0.1182, 0.3759, 0.3907], ["Si", 0.3723, 0.1208, 0.3965], ["Si", 0.1234, 0.8799, 0.3888], ["Si", 0.3778, 0.6263, 0.3879], ["Si", 0.6204, 0.3703, 0.3893], ["Si", 0.8757, 0.119, 0.3874], ["Si", 0.6227, 0.876, 0.398], ["Si", 0.8702, 0.6219, 0.3886], ["Si", 0.9989, 0.2498, 0.3455], ["Si", 0.2528, 0.0028, 0.3471], ["Si", 0.9988, 0.7492, 0.347], ["Si", 0.2478, 0.4991, 0.3472], ["Si", 0.4937, 0.244, 0.3484], ["Si", 0.7444, 0.9938, 0.3482], ["Si", 0.5044, 0.7555, 0.3475], ["Si", 0.7463, 0.4963, 0.3455], ["Si", 0.125, 0.125, 0.3027], ["Si", 0.375, 0.375, 0.3027], ["Si", 0.125, 0.625, 0.3027], ["Si", 0.375, 0.875, 0.3027], ["Si", 0.625, 0.125, 0.3027], ["Si", 0.875, 0.375, 0.3027], ["Si", 0.625, 0.625, 0.3027], ["Si", 0.875, 0.875, 0.3027], ["Si", 0.0, 0.0, 0.2594], ["Si", 0.25, 0.25, 0.2594], ["Si", 0.0, 0.5, 0.2594], ["Si", 0.25, 0.75, 0.2594], ["Si", 0.5, 0.0, 0.2594], ["Si", 0.75, 0.25, 0.2594], ["Si", 0.5, 0.5, 0.2594], ["Si", 0.75, 0.75, 0.2594], ["Si", 0.125, 0.375, 0.2162], ["Si", 0.375, 0.125, 0.2162], ["Si", 0.125, 0.875, 0.2162], ["Si", 0.375, 0.625, 0.2162], ["Si", 0.625, 0.375, 0.2162], ["Si", 0.875, 0.125, 0.2162], ["Si", 0.625, 0.875, 0.2162], ["Si", 0.875, 0.625, 0.2162], ["Si", 0.0, 0.25, 0.173], ["Si", 0.25, 0.0, 0.173], ["Si", 0.0, 0.75, 0.173], ["Si", 0.25, 0.5, 0.173], ["Si", 0.5, 0.25, 0.173], ["Si", 0.75, 0.0, 0.173], ["Si", 0.5, 0.75, 0.173], ["Si", 0.75, 0.5, 0.173], ["Si", 0.125, 0.125, 0.1297], ["Si", 0.375, 0.375, 0.1297], ["Si", 0.125, 0.625, 0.1297], ["Si", 0.375, 0.875, 0.1297], ["Si", 0.625, 0.125, 0.1297], ["Si", 0.875, 0.375, 0.1297], ["Si", 0.625, 0.625, 0.1297], ["Si", 0.875, 0.875, 0.1297], ["Si", 0.9982, 0.0062, 0.086], ["Si", 0.2418, 0.2536, 0.0883], ["Si", 0.9963, 0.5046, 0.0841], ["Si", 0.2514, 0.7459, 0.088], ["Si", 0.5049, 0.0001, 0.087], ["Si", 0.7528, 0.2446, 0.0844], ["Si", 0.5048, 0.4959, 0.0863], ["Si", 0.755, 0.7471, 0.0839], ["Si", 0.1225, 0.3763, 0.0429], ["Si", 0.3684, 0.1265, 0.0497], ["Si", 0.1259, 0.8748, 0.0477], ["Si", 0.3762, 0.6209, 0.0452], ["Si", 0.62, 0.3621, 0.0415], ["Si", 0.8842, 0.1308, 0.0373], ["Si", 0.6369, 0.8829, 0.0422], ["Si", 0.8746, 0.6237, 0.035], ["Si", 0.9883, 0.2838, 0.992], ["Si", 0.2743, 0.9776, 0.008], ["Si", 0.9972, 0.7815, 0.9984], ["Si", 0.2689, 0.4783, 0.0019], ["Si", 0.4615, 0.2568, 0.0015], ["Si", 0.7815, 0.9836, 0.9943], ["Si", 0.4838, 0.7724, 0.0083], ["Si", 0.755, 0.4662, 0.9958], ["O", 0.1055, 0.6142, 0.6437], ["O", 0.7743, 0.7894, 0.7877], ["O", 0.9701, 0.6003, 0.9074], ["P", 0.8795, 0.791, 0.8205], ["O", 0.0115, 0.9287, 0.5643], ["O", 0.4792, 0.3012, 0.6444], ["O", 0.5296, 0.1958, 0.8004], ["O", 0.2649, 0.9975, 0.553], ["O", 0.5304, 0.7147, 0.9621], ["O", 0.8184, 0.3844, 0.7424], ["O", 0.2264, 0.3141, 0.8767], ["O", 0.4984, 0.7424, 0.7461], ["Hf", 0.6035, 0.4774, 0.8957], ["O", 0.1812, 0.6935, 0.4644], ["O", 0.77, 0.5305, 0.8721], ["O", 0.8006, 0.74, 0.4821], ["O", 0.8222, 0.7356, 0.5725], ["O", 0.3888, 0.8837, 0.9949], ["Hf", 0.7894, 0.2044, 0.5335], ["O", 0.5902, 0.4143, 0.7608], ["O", 0.2066, 0.5543, 0.5275], ["Hf", 0.7118, 0.7577, 0.6217], ["O", 0.8666, 0.3621, 0.4388], ["O", 0.0563, 0.2063, 0.8169], ["O", 0.4201, 0.431, 0.9001], ["O", 0.7982, 0.8084, 0.6785], ["O", 0.6233, 0.3196, 0.8603], ["P", 0.0108, 0.5096, 0.6353], ["P", 0.384, 0.2629, 0.6778], ["P", 0.5995, 0.5282, 0.5685], ["O", 0.3032, 0.2854, 0.5609], ["O", 0.8449, 0.3704, 0.5359], ["O", 0.3699, 0.3718, 0.9893], ["O", 0.372, 0.3599, 0.7125], ["P", 0.3095, 0.8693, 0.5631], ["Hf", 0.1364, 0.9366, 0.9084], ["O", 0.2022, 0.542, 0.9624], ["Hf", 0.2736, 0.1474, 0.5957], ["O", 0.7444, 0.9801, 0.5371], ["O", 0.0601, 0.2669, 0.739], ["Hf", 0.6893, 0.769, 0.7305], ["O", 0.8556, 0.226, 0.8872], ["O", 0.8709, 0.3763, 0.9849], ["P", 0.1286, 0.2021, 0.7758], ["O", 0.6416, 0.1233, 0.6623], ["Hf", 0.0378, 0.9328, 0.745], ["O", 0.9751, 0.5255, 0.4813], ["O", 0.0488, 0.2605, 0.9459], ["P", 0.1601, 0.6787, 0.5126], ["O", 0.3474, 0.6404, 0.6919], ["Hf", 0.4268, 0.3262, 0.774], ["O", 0.8947, 0.0211, 0.727], ["O", 0.4489, 0.4644, 0.4723], ["O", 0.0311, 0.7088, 0.5271], ["Hf", 0.7874, 0.0162, 0.6772], ["O", 0.106, 0.0826, 0.6149], ["P", 0.3118, 0.4222, 0.8685], ["O", 0.8857, 0.8769, 0.9869], ["Hf", 0.0318, 0.2592, 0.8812], ["O", 0.7282, 0.1951, 0.4745], ["O", 0.3781, 0.421, 0.8241], ["P", 0.4527, 0.7312, 0.7006], ["O", 0.8389, 0.2269, 0.6638], ["O", 0.2581, 0.2504, 0.7801], ["O", 0.7176, 0.5876, 0.7344], ["Hf", 0.5034, 0.0043, 0.6665], ["O", 0.6669, 0.4325, 0.5964], ["O", 0.8981, 0.9938, 0.6277], ["P", 0.9077, 0.5483, 0.8681], ["Hf", 0.6644, 0.2914, 0.6365], ["O", 0.9937, 0.8383, 0.7964], ["Hf", 0.8206, 0.0522, 0.8885], ["O", 0.9346, 0.145, 0.5678], ["O", 0.0102, 0.0558, 0.8907], ["O", 0.1251, 0.7915, 0.8742], ["O", 0.9761, 0.4331, 0.8547], ["O", 0.481, 0.1643, 0.9619], ["Hf", 0.2167, 0.7459, 0.6614], ["O", 0.2525, 0.7774, 0.5304], ["O", 0.3894, 0.8532, 0.684], ["P", 0.474, 0.7459, 0.917], ["O", 0.9535, 0.9568, 0.4751], ["Hf", 0.5707, 0.0079, 0.557], ["O", 0.7503, 0.0275, 0.9458], ["O", 0.4361, 0.0622, 0.6088], ["O", 0.1459, 0.0649, 0.7624], ["O", 0.664, 0.4116, 0.6857], ["O", 0.507, 0.8821, 0.909], ["O", 0.277, 0.0078, 0.8804], ["Hf", 0.874, 0.5497, 0.5338], ["O", 0.1152, 0.1239, 0.4482], ["O", 0.5129, 0.0162, 0.4951], ["O", 0.266, 0.2311, 0.6543], ["O", 0.8478, 0.8697, 0.8585], ["O", 0.6844, 0.555, 0.5309], ["Hf", 0.3332, 0.4161, 0.518], ["O", 0.424, 0.1412, 0.7009], ["Hf", 0.9426, 0.3385, 0.6958], ["O", 0.6228, 0.618, 0.4449], ["O", 0.4473, 0.8566, 0.5596], ["O", 0.5403, 0.6564, 0.8875], ["O", 0.3646, 0.8656, 0.4517], ["O", 0.9051, 0.5154, 0.6684], ["P", 0.6962, 0.4491, 0.7313], ["O", 0.5725, 0.7116, 0.6752], ["O", 0.9165, 0.6534, 0.8314], ["O", 0.1171, 0.8383, 0.7001], ["P", 0.5813, 0.1912, 0.846], ["O", 0.0863, 0.7862, 0.956], ["O", 0.4717, 0.4846, 0.557], ["P", 0.9888, 0.038, 0.5932], ["O", 0.262, 0.8256, 0.6068], ["O", 0.2566, 0.3021, 0.4768], ["Hf", 0.4111, 0.0402, 0.9194], ["O", 0.9679, 0.5217, 0.5897], ["O", 0.6301, 0.9182, 0.6175], ["Hf", 0.1571, 0.6499, 0.9123], ["O", 0.2351, 0.54, 0.8686], ["O", 0.4776, 0.1502, 0.8753], ["O", 0.6821, 0.0929, 0.8473], ["O", 0.0676, 0.3846, 0.6472], ["O", 0.2418, 0.0218, 0.9594], ["O", 0.6312, 0.9414, 0.7105], ["O", 0.3359, 0.7326, 0.9188], ["Hf", 0.8794, 0.8601, 0.523], ["O", 0.5876, 0.644, 0.5964], ["O", 0.6721, 0.4812, 0.9526], ["O", 0.6483, 0.1817, 0.574]]}, "structure_after_r2scan": {"lattice_angstrom": [[10.88, 0.0, 0.0], [0.0, 10.88, 0.0], [0.0, 0.0, 31.45]], "sites_fractional": [["Si", 0.0173, 0.0178, 0.4312], ["Si", 0.2171, 0.2275, 0.4327], ["Si", 0.9666, 0.4721, 0.4308], ["Si", 0.2722, 0.7723, 0.4258], ["Si", 0.4746, 0.9749, 0.4439], ["Si", 0.7662, 0.257, 0.427], ["Si", 0.5171, 0.5196, 0.4294], ["Si", 0.7349, 0.714, 0.4346], ["Si", 0.1212, 0.3742, 0.3899], ["Si", 0.3742, 0.1203, 0.3958], ["Si", 0.1249, 0.879, 0.3877], ["Si", 0.3789, 0.6267, 0.3864], ["Si", 0.6197, 0.3702, 0.389], ["Si", 0.8769, 0.1189, 0.3864], ["Si", 0.6266, 0.8757, 0.398], ["Si", 0.8725, 0.6202, 0.3877], ["Si", 0.9996, 0.2503, 0.3448], ["Si", 0.2536, 0.0031, 0.3463], ["Si", 0.9993, 0.749, 0.3462], ["Si", 0.2482, 0.499, 0.3463], ["Si", 0.4942, 0.2441, 0.3476], ["Si", 0.7453, 0.9941, 0.3475], ["Si", 0.5063, 0.7565, 0.3469], ["Si", 0.7462, 0.4958, 0.3451], ["Si", 0.125, 0.125, 0.3027], ["Si", 0.375, 0.375, 0.3027], ["Si", 0.125, 0.625, 0.3027], ["Si", 0.375, 0.875, 0.3027], ["Si", 0.625, 0.125, 0.3027], ["Si", 0.875, 0.375, 0.3027], ["Si", 0.625, 0.625, 0.3027], ["Si", 0.875, 0.875, 0.3027], ["Si", 0.0, 0.0, 0.2594], ["Si", 0.25, 0.25, 0.2594], ["Si", 0.0, 0.5, 0.2594], ["Si", 0.25, 0.75, 0.2594], ["Si", 0.5, 0.0, 0.2594], ["Si", 0.75, 0.25, 0.2594], ["Si", 0.5, 0.5, 0.2594], ["Si", 0.75, 0.75, 0.2594], ["Si", 0.125, 0.375, 0.2162], ["Si", 0.375, 0.125, 0.2162], ["Si", 0.125, 0.875, 0.2162], ["Si", 0.375, 0.625, 0.2162], ["Si", 0.625, 0.375, 0.2162], ["Si", 0.875, 0.125, 0.2162], ["Si", 0.625, 0.875, 0.2162], ["Si", 0.875, 0.625, 0.2162], ["Si", 0.0, 0.25, 0.173], ["Si", 0.25, 0.0, 0.173], ["Si", 0.0, 0.75, 0.173], ["Si", 0.25, 0.5, 0.173], ["Si", 0.5, 0.25, 0.173], ["Si", 0.75, 0.0, 0.173], ["Si", 0.5, 0.75, 0.173], ["Si", 0.75, 0.5, 0.173], ["Si", 0.125, 0.125, 0.1297], ["Si", 0.375, 0.375, 0.1297], ["Si", 0.125, 0.625, 0.1297], ["Si", 0.375, 0.875, 0.1297], ["Si", 0.625, 0.125, 0.1297], ["Si", 0.875, 0.375, 0.1297], ["Si", 0.625, 0.625, 0.1297], ["Si", 0.875, 0.875, 0.1297], ["Si", 0.9981, 0.0068, 0.086], ["Si", 0.2412, 0.2542, 0.0884], ["Si", 0.9958, 0.505, 0.0839], ["Si", 0.2511, 0.7462, 0.0881], ["Si", 0.5047, 0.0007, 0.087], ["Si", 0.7522, 0.2459, 0.0843], ["Si", 0.5037, 0.4974, 0.086], ["Si", 0.7549, 0.7484, 0.0837], ["Si", 0.1229, 0.378, 0.0423], ["Si", 0.3687, 0.1279, 0.0497], ["Si", 0.1262, 0.8753, 0.0479], ["Si", 0.3755, 0.6235, 0.0444], ["Si", 0.6198, 0.364, 0.0413], ["Si", 0.8848, 0.1326, 0.0368], ["Si", 0.6379, 0.8855, 0.0415], ["Si", 0.8745, 0.6255, 0.0343], ["Si", 0.9886, 0.2858, 0.992], ["Si", 0.2744, 0.9789, 0.0085], ["Si", 0.9976, 0.7843, 0.9984], ["Si", 0.2693, 0.4801, 0.0013], ["Si", 0.461, 0.2592, 0.0018], ["Si", 0.7837, 0.9858, 0.994], ["Si", 0.484, 0.7762, 0.0082], ["Si", 0.7567, 0.4668, 0.9962], ["O", 0.1137, 0.6239, 0.6371], ["O", 0.777, 0.7868, 0.7848], ["O", 0.9705, 0.6052, 0.9059], ["P", 0.8817, 0.791, 0.8181], ["O", 0.0166, 0.9201, 0.5632], ["O", 0.4851, 0.2909, 0.6425], ["O", 0.5234, 0.1929, 0.8012], ["O", 0.273, 0.0046, 0.5493], ["O", 0.531, 0.7157, 0.9621], ["O", 0.8242, 0.3767, 0.737], ["O", 0.227, 0.3182, 0.8745], ["O", 0.5039, 0.7285, 0.7409], ["Hf", 0.6054, 0.4785, 0.8959], ["O", 0.186, 0.6934, 0.4622], ["O", 0.7697, 0.5332, 0.8712], ["O", 0.8056, 0.7296, 0.4812], ["O", 0.8215, 0.7274, 0.5692], ["O", 0.3908, 0.8886, 0.9922], ["Hf", 0.7969, 0.2045, 0.5303], ["O", 0.599, 0.4059, 0.7603], ["O", 0.2133, 0.5588, 0.5264], ["Hf", 0.7086, 0.7445, 0.6172], ["O", 0.8674, 0.362, 0.4384], ["O", 0.0569, 0.2146, 0.8147], ["O", 0.4202, 0.4339, 0.8987], ["O", 0.8019, 0.7941, 0.6742], ["O", 0.6209, 0.3199, 0.8592], ["P", 0.0199, 0.5172, 0.6311], ["P", 0.3922, 0.2573, 0.6771], ["P", 0.6007, 0.522, 0.5648], ["O", 0.3034, 0.285, 0.5596], ["O", 0.8484, 0.3699, 0.5344], ["O", 0.3703, 0.3737, 0.988], ["O", 0.3828, 0.3559, 0.7112], ["P", 0.3139, 0.8751, 0.5595], ["Hf", 0.1359, 0.9417, 0.9086], ["O", 0.2028, 0.5411, 0.9608], ["Hf", 0.2812, 0.1484, 0.5946], ["O", 0.7472, 0.9743, 0.5345], ["O", 0.0635, 0.2665, 0.7359], ["Hf", 0.6936, 0.7576, 0.7283], ["O", 0.8555, 0.2298, 0.8871], ["O", 0.8713, 0.3775, 0.9827], ["P", 0.1298, 0.2061, 0.7741], ["O", 0.6612, 0.116, 0.6608], ["Hf", 0.0487, 0.9307, 0.743], ["O", 0.9822, 0.5215, 0.4794], ["O", 0.0499, 0.2632, 0.9453], ["P", 0.1642, 0.681, 0.5102], ["O", 0.3523, 0.634, 0.6858], ["Hf", 0.4305, 0.3274, 0.7743], ["O", 0.9067, 0.0088, 0.7199], ["O", 0.4445, 0.4697, 0.4706], ["O", 0.0344, 0.7088, 0.5241], ["Hf", 0.7931, 0.9892, 0.6724], ["O", 0.1112, 0.0837, 0.6108], ["P", 0.3117, 0.4273, 0.8673], ["O", 0.8885, 0.8803, 0.9843], ["Hf", 0.0321, 0.2613, 0.8812], ["O", 0.7305, 0.1943, 0.4727], ["O", 0.3782, 0.4266, 0.8226], ["P", 0.4609, 0.7197, 0.695], ["O", 0.8485, 0.2563, 0.6538], ["O", 0.2598, 0.2546, 0.7775], ["O", 0.7241, 0.5788, 0.7326], ["Hf", 0.5142, 0.0043, 0.664], ["O", 0.6727, 0.4402, 0.5966], ["O", 0.8988, 0.0091, 0.6221], ["P", 0.9076, 0.5504, 0.8674], ["Hf", 0.6728, 0.2885, 0.633], ["O", 0.9953, 0.8351, 0.7927], ["Hf", 0.8215, 0.0561, 0.8879], ["O", 0.9507, 0.1386, 0.558], ["O", 0.0109, 0.0603, 0.8881], ["O", 0.1276, 0.7971, 0.8742], ["O", 0.9754, 0.4355, 0.8539], ["O", 0.4814, 0.1675, 0.9616], ["Hf", 0.2267, 0.7495, 0.6572], ["O", 0.253, 0.7838, 0.5277], ["O", 0.4046, 0.8448, 0.678], ["P", 0.4768, 0.7464, 0.917], ["O", 0.9543, 0.9538, 0.4728], ["Hf", 0.5761, 0.0084, 0.5529], ["O", 0.7516, 0.0306, 0.945], ["O", 0.4443, 0.0605, 0.6071], ["O", 0.1466, 0.0674, 0.762], ["O", 0.6593, 0.4072, 0.6838], ["O", 0.51, 0.8818, 0.9081], ["O", 0.2788, 0.0115, 0.8817], ["Hf", 0.8753, 0.5499, 0.5297], ["O", 0.1154, 0.123, 0.4475], ["O", 0.5165, 0.0193, 0.4923], ["O", 0.2721, 0.2246, 0.6549], ["O", 0.8501, 0.8733, 0.8549], ["O", 0.6846, 0.5446, 0.5268], ["Hf", 0.3319, 0.4152, 0.5155], ["O", 0.435, 0.136, 0.6999], ["Hf", 0.9541, 0.3456, 0.691], ["O", 0.6223, 0.6184, 0.4441], ["O", 0.4513, 0.8585, 0.5561], ["O", 0.543, 0.6566, 0.8873], ["O", 0.3676, 0.8657, 0.4506], ["O", 0.92, 0.5255, 0.6664], ["P", 0.7001, 0.4402, 0.7287], ["O", 0.5805, 0.6942, 0.6706], ["O", 0.9164, 0.6541, 0.8297], ["O", 0.1325, 0.8399, 0.698], ["P", 0.583, 0.1895, 0.846], ["O", 0.0878, 0.7872, 0.9559], ["O", 0.4777, 0.4651, 0.5546], ["P", 0.9963, 0.038, 0.588], ["O", 0.2658, 0.8356, 0.6037], ["O", 0.2577, 0.3005, 0.4752], ["Hf", 0.4121, 0.038, 0.9219], ["O", 0.9701, 0.525, 0.5865], ["O", 0.6396, 0.9107, 0.6155], ["Hf", 0.1592, 0.6539, 0.9124], ["O", 0.2345, 0.5444, 0.8673], ["O", 0.4878, 0.141, 0.8768], ["O", 0.6893, 0.0973, 0.8441], ["O", 0.0813, 0.3947, 0.6429], ["O", 0.2383, 0.0243, 0.96], ["O", 0.636, 0.9277, 0.7073], ["O", 0.3384, 0.7329, 0.918], ["Hf", 0.8841, 0.8566, 0.5199], ["O", 0.5787, 0.6447, 0.5884], ["O", 0.6732, 0.4823, 0.9523], ["O", 0.6561, 0.1817, 0.5715]]}, "definitions": "The barrier for holes is the channel's valence edge less the insulator's, and that for electrons is the insulator's conduction edge less the channel's. By our own rule, the glass's valence edge passes over one filled level for every 20 anions, which in oxides usually puts it 0.2 to 0.7 eV under the highest, and with nitrogen can put it further. Its conduction edge passes over up to as many empty levels that are spread over fewer than ten atoms.", "run_times": ["r²SCAN and HSE06 on the channel's crystal in our DFT code (8 atoms): 26 s on 16 vCPUs (Intel Xeon).", "melt, quench and vibrations of the glass with PET-MAD, 6 runs (96 atoms): 1,953 to 2,842 s each on 4 vCPUs (AMD EPYC).", "r²SCAN relaxation of the glass in our DFT code, 6 runs (96 atoms): 174 to 412 s each on 16 vCPUs (AMD EPYC, Intel Xeon).", "levels of the glass in our DFT code, once with HSE06 and twice with dielectric-dependent PBE0, 6 runs (96 atoms): 383 to 641 s each on 16 vCPUs (AMD EPYC, Intel Xeon).", "melt and quench of the insulator on the channel with PET-MAD, 10 runs (216 atoms): 699 to 1,502 s each on 16 vCPUs (AMD EPYC, Intel Xeon).", "r²SCAN relaxation of the stack in our DFT code, 10 runs (216 atoms): 139 to 702 s each on 16 vCPUs (AMD EPYC, Intel Xeon)."]}